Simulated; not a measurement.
{"material": "amorphous Si₃₆Al₂₈Sr₂₀B₁₆ oxide", "family": "silicate glasses and oxynitrides", "design": {"base": "Si", "second": "B", "second_percent": 16, "third": "Sr", "third_percent": 20, "fourth": "Al", "fourth_percent": 28, "nitrogen": 0}, "nominal_atomic_percent": {"Al": 10.85, "B": 6.2, "O": 61.24, "Si": 13.95, "Sr": 7.75}, "method": "One cell of this glass, which learned potentials quenched from the melt and DFT then relaxed. One cell's values scatter about the glass's. Springs kept the hot anions from pairing. So fast a quench leaves more disorder than a real glass has, and the composition may really crystallise or unmix. VASP then calculated the cells in r²SCAN+rVV10 at one k-point, without spin. A cell counts as relaxed if no force is over 0.15 eV/Å. A learned potential proposes how the ions follow a strain or a field, and directions in which it slides are pinned. That can leave one cell's modulus a fifth too high. The moduli are Voigt's averages, an upper bound. Neighbours are counted within 1.32 times the cation's usual distance to its three nearest anions, and their means are over the cations. The mean bond length averages each kind of bond's median. The formation energy is from the elements' crystals and molecules, whose runs had their own cutoff and k-meshes, with no correction. The electrons' responses are plain r²SCAN's. The spectrum is of independent electrons on a finer mesh, with the empty bands raised by HSE06's shift. Tauc's line is fitted where α is 30,000 to 200,000 per cm, and no gap is given where it ends well below the cells' lowest transitions. The index is at 633 nm, from ε∞ in a finite field, with that spectrum's dispersion.", "check_against_measurements": {"summary": "Against measurements on dense films and bulk glasses of oxides and oxynitrides, this method's mean error, and its root-mean-square error in a change, were: density 1% low and 5% (45 cases); Young's modulus 18% low and 21% (29 cases); index 1% high and 3% (34 cases); dielectric constant κ 3% low and 37% (76 cases); Tauc gap 13% low and 23% (31 cases, and 1 with no value). Over amorphous materials of all sorts, they were 1% high and 2% for 50 bond lengths, and 1% high and 13% for 53 coordination numbers. No formation energy or thermal conductivity was compared.", "properties": {"density": {"bar": "met", "least_change_taken_as_resolved": "12%"}, "Young's modulus": {"bar": "missed, with an error in a change of 21% (23% among films), against a bar of 11% and 64% for predicting no change", "least_change_taken_as_resolved": "26%"}, "refractive index": {"bar": "missed, with an error in a change of 4.1% among films, against a bar of 3.5% and 19% for predicting no change", "least_change_taken_as_resolved": "7%"}, "dielectric constant κ": {"bar": "missed, with an error in a change of 37% (45% among films), against a bar of 15% and 90% for predicting no change", "least_change_taken_as_resolved": "57%"}, "Tauc gap": {"bar": "missed, with an error in a change of 23%, against a bar of 9% and 39% for predicting no change", "least_change_taken_as_resolved": "26%"}, "mean bond length": {"bar": "missed, with an error in a change of 2.7% among films, against a bar of 2% and 22% for predicting no change", "least_change_taken_as_resolved": "4%"}, "mean coordination number": {"bar": "missed, with an error in a change of 13% (15% among films), against a bar of 10% and 69% for predicting no change", "least_change_taken_as_resolved": "17%"}}}, "atoms_in_the_cell": {"Al": 12, "B": 6, "O": 63, "Si": 14, "Sr": 8}, "density_g_per_cm3": 2.991, "youngs_modulus_gpa": 69.599, "mean_coordination": 4.625, "mean_bond_length_angstrom": 1.979, "formation_energy_ev_per_atom": -3.096, "bulk_modulus_gpa": 56.254, "shear_modulus_gpa": 26.897, "failures": [], "structure_from_the_learned_potential": {"cubic_cell_side_angstrom": 11.175, "positions_angstrom": {"Al": [[9.783, 4.618, 5.433], [9.42, 5.808, 8.385], [3.879, 3.399, 9.175], [10.801, 2.448, 2.679], [8.919, 7.518, 6.375], [0.668, 6.907, 9.617], [3.39, 3.02, 4.102], [2.856, 9.726, 0.97], [7.394, 10.995, 9.875], [7.711, 11.15, 3.079], [1.3, 0.796, 4.804], [7.427, 7.071, 0.874]], "B": [[2.698, 6.635, 7.756], [0.098, 0.422, 9.931], [1.402, 2.404, 10.226], [2.682, 6.568, 0.376], [5.919, 1.645, 3.783], [1.32, 9.471, 9.536]], "O": [[0.334, 4.038, 2.579], [0.347, 4.802, 5.087], [10.017, 2.031, 4.143], [9.673, 5.898, 6.626], [1.033, 1.282, 2.783], [7.134, 8.704, 1.3], [1.833, 5.926, 8.365], [9.442, 7.615, 8.303], [2.182, 3.198, 9.477], [4.452, 9.109, 1.239], [2.666, 4.705, 3.755], [2.663, 10.877, 5.239], [8.643, 6.515, 2.052], [8.481, 7.35, 4.667], [9.656, 3.163, 6.446], [3.405, 7.322, 6.985], [4.614, 1.282, 4.309], [10.523, 0.195, 11.064], [6.037, 2.713, 7.072], [1.677, 8.86, 2.024], [3.821, 3.957, 7.507], [5.123, 9.843, 5.118], [0.131, 10.488, 4.495], [8.056, 1.219, 10.758], [4.755, 4.294, 10.385], [5.869, 5.383, 6.64], [0.577, 10.597, 9.165], [3.035, 0.279, 1.264], [3.335, 2.634, 2.31], [6.979, 0.964, 4.334], [9.87, 9.017, 6.141], [10.689, 5.509, 9.491], [10.608, 8.145, 10.6], [1.565, 2.266, 0.398], [8.761, 4.824, 4.061], [6.033, 6.073, 0.521], [8.981, 0.219, 1.871], [5.998, 2.531, 2.781], [7.159, 7.553, 7.024], [2.137, 9.532, 10.593], [6.001, 10.515, 10.811], [0.311, 1.3, 6.243], [3.648, 6.637, 10.593], [3.073, 6.631, 1.711], [4.672, 0.491, 6.86], [6.234, 10.918, 2.146], [7.796, 5.251, 8.452], [1.389, 6.449, 0.022], [6.456, 6.22, 3.437], [4.708, 1.845, 9.219], [4.72, 3.836, 4.96], [2.808, 7.77, 4.204], [1.247, 8.379, 8.703], [0.395, 1.728, 9.564], [5.6, 6.514, 9.012], [9.894, 2.53, 1.149], [9.184, 0.357, 5.968], [0.801, 6.522, 3.034], [8.684, 9.983, 3.98], [8.283, 7.127, 10.545], [8.515, 9.702, 9.649], [2.165, 2.323, 5.033], [6.793, 0.456, 8.343]], "Si": [[2.25, 1.6, 1.718], [9.826, 10.249, 5.097], [5.116, 3.943, 6.5], [1.092, 4.992, 3.663], [2.138, 7.49, 2.802], [5.92, 9.727, 1.078], [6.663, 6.194, 7.827], [5.541, 1.393, 7.902], [9.314, 1.131, 0.58], [9.185, 8.246, 9.793], [4.257, 11.169, 5.329], [10.02, 1.761, 5.743], [5.079, 5.895, 10.406], [8.059, 6.218, 3.607]], "Sr": [[5.335, 1.569, 0.658], [4.959, 4.801, 2.397], [1.489, 8.84, 6.057], [10.382, 5.258, 0.76], [1.287, 3.452, 7.064], [7.102, 10.235, 6.369], [5.049, 7.412, 5.056], [10.358, 9.271, 1.752]]}}, "structure_relaxed_by_dft": {"cubic_cell_side_angstrom": 11.141, "positions_angstrom": {"Al": [[9.746, 4.563, 5.421], [9.385, 5.752, 8.365], [3.863, 3.417, 9.14], [10.764, 2.436, 2.688], [8.928, 7.476, 6.366], [0.667, 6.858, 9.588], [3.387, 3.012, 4.088], [2.842, 9.701, 0.959], [7.371, 10.961, 9.84], [7.671, 11.111, 3.083], [1.287, 0.789, 4.764], [7.418, 7.068, 0.891]], "B": [[2.69, 6.595, 7.731], [0.079, 0.412, 9.884], [1.377, 2.395, 10.19], [2.666, 6.555, 0.386], [5.911, 1.678, 3.751], [1.308, 9.422, 9.5]], "O": [[0.354, 4.013, 2.581], [0.342, 4.77, 5.09], [9.999, 2.019, 4.159], [9.626, 5.838, 6.614], [1.024, 1.263, 2.774], [7.121, 8.697, 1.341], [1.841, 5.873, 8.352], [9.43, 7.566, 8.272], [2.179, 3.189, 9.46], [4.432, 9.075, 1.251], [2.671, 4.707, 3.758], [2.658, 10.847, 5.187], [8.652, 6.507, 2.045], [8.509, 7.307, 4.656], [9.64, 3.128, 6.467], [3.391, 7.29, 6.959], [4.596, 1.306, 4.272], [10.48, 0.194, 11.028], [6.045, 2.726, 7.046], [1.658, 8.843, 2.014], [3.816, 3.956, 7.467], [5.134, 9.836, 5.078], [0.115, 10.45, 4.453], [8.011, 1.211, 10.742], [4.743, 4.316, 10.341], [5.855, 5.396, 6.614], [0.557, 10.545, 9.126], [3.033, 0.286, 1.239], [3.314, 2.644, 2.291], [6.969, 1.002, 4.317], [9.877, 8.97, 6.129], [10.655, 5.461, 9.471], [10.596, 8.12, 10.556], [1.517, 2.251, 0.397], [8.734, 4.773, 4.04], [6.024, 6.082, 0.517], [8.95, 0.196, 1.883], [5.987, 2.556, 2.738], [7.158, 7.554, 7.003], [2.138, 9.499, 10.548], [5.981, 10.468, 10.772], [0.321, 1.247, 6.239], [3.635, 6.653, 10.573], [3.057, 6.623, 1.725], [4.64, 0.523, 6.822], [6.194, 10.913, 2.143], [7.745, 5.244, 8.453], [1.377, 6.399, 0.03], [6.457, 6.209, 3.415], [4.69, 1.861, 9.181], [4.731, 3.83, 4.925], [2.799, 7.776, 4.208], [1.247, 8.322, 8.665], [0.376, 1.72, 9.508], [5.57, 6.56, 8.978], [9.849, 2.518, 1.166], [9.146, 0.33, 5.973], [0.79, 6.512, 3.056], [8.617, 9.933, 3.994], [8.249, 7.145, 10.518], [8.507, 9.69, 9.579], [2.143, 2.322, 5.003], [6.767, 0.459, 8.313]], "Si": [[2.238, 1.598, 1.703], [9.79, 10.198, 5.083], [5.117, 3.949, 6.465], [1.092, 4.975, 3.67], [2.12, 7.485, 2.811], [5.895, 9.706, 1.086], [6.64, 6.208, 7.808], [5.527, 1.407, 7.867], [9.275, 1.116, 0.593], [9.172, 8.23, 9.748], [4.249, 0.012, 5.286], [9.993, 1.726, 5.757], [5.064, 5.919, 10.371], [8.062, 6.186, 3.593]], "Sr": [[5.334, 1.596, 0.63], [4.925, 4.812, 2.38], [1.493, 8.832, 6.058], [10.359, 5.198, 0.762], [1.283, 3.412, 7.05], [7.077, 10.159, 6.387], [5.037, 7.402, 5.019], [10.3, 9.187, 1.761]]}}, "run_times": ["melt and quench on the learned potential PET-MAD-S 1.6 (with VASP's single points, to correct its pressure), 6 runs (98 to 103 atoms): 2,987 to 7,414 s each on 4 vCPUs (AMD EPYC, Intel Xeon).", "r²SCAN+rVV10 relaxation in VASP, 6 runs (98 to 103 atoms): 221 to 1,340 s each on 16 vCPUs (AMD EPYC, Intel Xeon).", "r²SCAN response to a field in VASP, 4 runs (98 to 103 atoms): 639 to 2,129 s each on 16 vCPUs (AMD EPYC, Intel Xeon).", "r²SCAN+rVV10 force constants in VASP, 4 runs (98 to 103 atoms): 621 to 1,193 s each on 16 vCPUs (AMD EPYC, Intel Xeon).", "r²SCAN+rVV10 elastic constants in VASP, 6 runs (98 to 103 atoms): 753 to 1,710 s each on 16 vCPUs (AMD EPYC, Intel Xeon).", "HSE06 levels in VASP, 4 runs (98 to 103 atoms): 121 to 258 s each on 16 vCPUs (AMD EPYC, Intel Xeon).", "r²SCAN optical spectrum in VASP, 4 runs (98 to 103 atoms): 548 to 666 s each on 16 vCPUs (AMD EPYC, Intel Xeon).", "r²SCAN response to a field in VASP (again, by damped steps, as the Born charges had missed their sum rule), 2 runs (101 to 103 atoms): 1,141 to 2,745 s each on 16 vCPUs (AMD EPYC, Intel Xeon)."]}